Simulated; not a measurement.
{"film": "amorphous In–Ga–Zn oxide (In:Ga:Zn = 3:2:1)", "defect": "a doubly ionised oxygen vacancy", "series": "Oxygen vacancies in whole cells of amorphous In–Ga–Zn oxides, from film to film", "method": "Plane-wave PAW DFT in our DFT code, at the one k-point (¼, ¼, ¼) and at the film's own fixed lattice. r²SCAN found the structures, with the middle of a smooth cutoff at 330 eV in the searches and then at 540 eV. HSE06, DD-PBE0 and HISS are single points at those structures, at 510 eV. DD-PBE0 has 1/ε∞ = 0.267 of exact exchange, by the film's calculated ε∞, and HISS is a double range-separated hybrid. An even number of electrons was relaxed without spin, and then tested for a lower magnetic state in r²SCAN, but not in the hybrids. \"HSE06, relaxed\" has each structure converged again in HSE06. The search alone was at the k-point (½, ½, ½). A site is named by the metals about its O in the perfect film. A vacancy's site is the O's place that is left over when all O are matched to those by the least movement. The vacancy was relaxed at every O, and again with each near O halfway into it. Further starts came from a learned potential, which relaxed nine hard shakes at every O, and annealed the 16 lowest sites for 16 ps at up to 900 K. The neutral vacancy was relaxed at every O and about the lowest ionised forms, with metals drawn together, but had no anneal of its own, which may raise the level. A neutral form counts only if it keeps its electrons, though one that gives them to the conduction band may lie lower. A minimum or a hop wasn't kept if its atoms that move over 0.5 Å (16 or more, for a neutral form) form a chain across the cell, and so join their own images. A glass can relax for good when it's disturbed. So at low or limiting minima the defect was undone and the film relaxed, and any gain of over 0.05 eV was added back there, and at each minimum that is nearer to that film than to the first. That test can miss a gain, so a low site may still owe some of its depth to one. It can also find a gain that a form hadn't taken, which puts that form too high. A vacancy's O was put back in its own place and in other holes, 24 of them for the lowest sites. A minimum's chain across the cell was counted from the first film. But once the search had ended, up to two refused minima of charge +2 were tested further, if they lay over 0.05 eV under the lowest and had no chain as counted from a film that had relaxed for good. Each was kept if it stayed that low after more tests for a gain, and also after allowing for its change against plain vacancies in a cell four times as large. A gain that those tests found was also added back at any kept minimum that is nearer to its film than to every earlier one. The table's energies are r²SCAN single points at 540 eV on the search's structures. An O's lowest minimum may also be one that the search for hops came upon, and the low sites were searched hardest. The cell's lowest were relaxed again at 540 eV. A linear fit of ours, of the hybrids' energies to interatomic distances, then picked any further minima of charge +2 that a hybrid might put under the lowest, and up to three of those were converged too. One was passed over if it lay in another relaxed film, or if its own or a neighbour's undoing showed a gain in r²SCAN, or by that fit one of over half its depth in a hybrid. No value is the fit's. A formation energy has the Fermi level at the same method's conduction edge, with the atoms at rest, counts O from ½O₂ and H from ½H₂, and has Kumagai and Oba's correction for a charge's images, as the mean over the cell's converged structures at that charge. The level is the Fermi level at which the lowest forms that were found at the two charges tie, wherever they lie in the cell. It's counted from that edge, so one in the gap is negative. Lengths, charges and harmonic wavenumbers are r²SCAN's. In, Ga and Zn count as bonded to O within 2.65, 2.35 and 2.5 Å, and to H within 2.45, 2.2 and 2.25. A bond to O is broken or made if it passes that by 0.15 Å on both sides.", "film's_making": "The film is modelled by 8 cubic, periodic and stoichiometric cells of 174 atoms, with no surface and no hydrogen of their own. A learned potential cooled each from a melt, at 10 K/ps from 1,900 to 700 K, at no pressure. r²SCAN relaxed the cells to zero pressure, though a cube keeps a shear stress of about 1 GPa, and aged them: it put a vacancy (neutral, and +2) or a proton at each O, or a hydride beside each metal atom, relaxed, undid that and relaxed again, and kept any form that was over 0.04 eV lower with no O–O or metal–metal bond. A wider search can still find lower ones. A sputtered or ALD film isn't made so, and its structure may differ.", "known_errors": "In six cells of different compositions, r²SCAN's search for the ionised vacancy went on with more starts at every O, about 65% more hops and a longer anneal at 1,000 K, which lowered the lowest site in two, by 0.05 and 0.15 eV (2 and 10% of the long-range barrier). None of those cells was of lowered density. A minimum that is nearer to several relaxed films than to the first takes the greatest of their gains, which may be too much. At the search's own sites every method takes r²SCAN's gain, which the lowest has in about a third of the cells. Some of a site's depth in a hybrid may be a gain of the film's that r²SCAN lacks. The remaining tests were of defects at single sites in such films. Forms in five compositions were relaxed again in cells eight times as large, in r²SCAN at the lower cutoff and with no new search. Some bare vacancies then gave their electrons to the band, and fell by 0.4 to 1.5 eV (30% of r²SCAN's gap or more), so the small cell can hold forms that a film wouldn't. They were all three neutral ones whose filled level lay within 0.3 eV of the conduction edge, three of 13 from there to 0.7, and seven of nine at +1 within 0.6, but none of 13 deeper forms. With electrons kept at the defect, 39 levels moved by 0.05 eV (root mean square; 4% of that gap), and 81 formation energies by 0.06, but 20 others, in which more than five atoms move over 0.5 Å, by 0.18 (15%). At the same structures, 16 r²SCAN levels differed in VASP by 0.04 eV, and 40 formation energies by 0.07 (root mean squares; 3 and 5% of the gap). From each method's conduction edge, 29 levels lay on average 0.57 eV higher in r²SCAN than in the RPA with G₀W₀'s edge, and 0.40 higher in HSE06 (19 and 14% of G₀W₀'s gap). DD-PBE0's and HISS's differed from the RPA's by 2 and 5% of it (root mean squares), though their gaps are 17% wider.", "lab_check": "We found no measured thermodynamic level or formation energy of this defect in an amorphous film, so those and their trends with composition are unchecked. In crystalline ZnO, each method makes the vacancy deep, with no stable +1 charge, as is observed. Its filled level's depth there was 32% (1.0 eV) less than its absorption peak's energy in HSE06, which misses our bar of 0.8 eV, and 9 to 11% less in DD-PBE0 and HISS. With no bar set, 53 neutral vacancies' filled levels in amorphous InGaZnO₄ were compared with the mean optical depths of states in two sorts of transistor, which were put down to vacancies only by comparison with DFT. On average HSE06's were 17 and 31% too shallow, DD-PBE0's 36 and 13% too deep, and HISS's within 15%. HSE06's gap of amorphous InGaZnO₄ is 21% under measured ones, and DD-PBE0's and HISS's are 8 to 9% over.", "cell": {"name": "cell 7", "atoms": "In36 Ga24 Zn12 O102", "side_Å": 13.07, "film's_density_g/cm³": 6.15, "defects_per_cm³": "4e+20"}, "table_in_r²SCAN": {"columns": "the O that was taken out and its metals; after a plain relaxation, the O whose place is vacant, the furthest move of an atom in Å and the energy; and the energy of the lowest minimum that was found with the first O's place vacant. Energies are in eV, over the table's lowest.", "rows": ["72 InGa2 164 2.0 1.11 none", "73 In2Ga 73 1.0 0.81 0.81", "74 InGa2Zn 74 0.8 1.62 0.97", "75 In3Ga 75 0.6 0.85 0.58", "76 In3 89 1.8 0.73 none", "77 In2Ga 124 2.6 1.33 none", "78 InGaZn 78 0.6 1.63 1.56", "79 In2Ga 115 1.6 0.96 none", "80 In2Ga2 80 0.7 2.16 1.98", "81 InGa2 81 0.8 0.16 0.01", "82 In2Ga 82 0.9 1.47 1.45", "83 In2Ga 83 0.9 2.19 2.19", "84 In4 84 1.0 1.97 1.97", "85 In2Ga2 85 0.7 1.75 1.74", "86 InGaZn 86 1.6 0.43 0.43", "87 In2GaZn 87 1.1 1.99 1.99", "88 In4 88 0.6 2.16 2.00", "89 In4 89 0.6 1.30 0.73", "90 In2GaZn 90 1.2 1.23 1.23", "91 In2Ga 91 0.6 0.00 0.00", "92 InGaZn 92 1.0 0.99 0.86", "93 In2Ga2 119 1.5 0.43 0.99", "94 In2Zn 94 0.8 1.99 1.99", "95 In2GaZn 95 1.3 1.65 1.65", "96 InGaZn 96 1.3 2.13 1.32", "97 In2Ga2 97 0.5 1.50 1.50", "98 In3Ga 98 1.2 1.41 1.41", "99 In2Ga 99 1.2 0.97 0.97", "100 In4 100 1.0 1.86 1.86", "101 In2Zn2 101 0.7 2.26 2.26", "102 In3Ga 102 0.7 0.99 0.88", "103 InGa2 93 1.5 1.94 1.29", "104 InGa2 104 1.2 1.70 1.70", "105 Ga2Zn 105 0.8 2.15 2.14", "106 Ga2Zn 106 0.8 0.80 0.74", "107 In3Ga 107 0.7 1.78 1.78", "108 InGaZn 108 1.3 2.04 2.00", "109 In2GaZn 109 0.9 2.47 1.86", "110 In2Ga 110 0.5 1.63 1.09", "111 In2Ga 111 0.6 0.46 0.25", "112 Ga2Zn 112 0.9 2.55 2.55", "113 In2Ga 113 0.8 0.67 0.23", "114 In2Ga 114 1.1 1.73 1.71", "115 In2GaZn 115 1.0 0.01 0.01", "116 In4 116 0.7 1.80 1.28", "117 In2Ga 117 0.7 1.02 1.01", "118 In2GaZn 118 0.5 1.15 1.15", "119 In2GaZn 119 1.0 0.37 0.37", "120 In3Ga 120 0.7 1.98 1.14", "121 InGa2 121 0.9 1.35 1.32", "122 InZn3 122 0.8 1.53 1.22", "123 In2Zn2 123 0.8 1.29 0.45", "124 In3Ga 124 0.8 1.33 1.31", "125 In2Zn 125 0.9 1.61 1.61", "126 In2Ga2 126 1.2 1.39 1.39", "127 In2Ga 127 0.8 0.72 0.69", "128 In3Zn 128 1.2 0.80 0.74", "129 In2Ga 129 1.3 2.19 2.19", "130 In2GaZn 130 0.7 0.67 0.67", "131 In3 131 0.3 2.35 2.21", "132 In2Ga2 132 0.9 0.79 0.44", "133 In2Ga 133 0.8 2.05 1.08", "134 In4 134 0.7 1.13 1.04", "135 In2Ga 135 0.8 0.26 0.26", "136 InGaZn 136 0.7 0.96 0.96", "137 In3 137 1.0 1.22 1.10", "138 Ga2Zn2 138 1.5 0.29 0.01", "139 In4 139 0.8 1.19 0.94", "140 In2Zn2 140 0.8 1.04 0.99", "141 In2Ga 141 1.3 0.57 0.51", "142 In3Ga 155 2.4 1.23 2.77", "143 Ga3 113 1.9 0.71 2.34", "144 InGa2 144 1.1 2.20 2.20", "145 In2GaZn 145 1.2 1.21 1.14", "146 InGaZn 146 1.0 2.25 2.24", "147 In3Zn 147 1.7 1.49 1.49", "148 In4 128 1.5 0.75 1.08", "149 InGaZn 149 1.0 1.60 1.51", "150 In2Ga 150 1.4 1.00 1.00", "151 InGa2 151 1.0 1.62 0.97", "152 In3Ga 97 2.2 1.50 none", "153 In3Zn 153 0.8 1.54 1.54", "154 InGaZn 154 0.6 0.89 0.84", "155 In3Ga 155 0.4 1.23 1.11", "156 In3Ga 156 0.3 0.34 0.34", "157 Ga2Zn 157 0.9 3.67 3.67", "158 In3Zn 158 0.5 0.70 0.41", "159 In2Zn 140 2.1 1.04 1.20", "160 In2Ga 160 0.9 1.48 1.48", "161 In2Ga 161 0.6 2.02 1.16", "162 InGaZn2 162 0.7 0.23 0.23", "163 In2Ga2 163 0.4 0.85 0.27", "164 In3Ga 127 2.0 0.72 0.89", "165 In2Ga2 165 0.7 1.00 0.97", "166 In2GaZn 166 1.3 2.13 2.13", "167 Ga2Zn 132 2.3 1.13 2.13", "168 InGaZn 168 1.1 3.18 3.18", "169 InGa3 169 1.4 0.38 0.18", "170 InGaZn2 170 0.9 0.56 0.47", "171 InGa2 171 1.3 1.10 1.10", "172 InGaZn 172 1.1 1.00 0.64", "173 In3Zn 173 0.6 1.64 1.64"], "after_a_plain_relaxation": {"mean_eV": 1.33, "standard_deviation_eV": 0.68, "mean_by_metals_eV": {"In2Ga": "1.18 at 20 sites", "In3Ga": "1.22 at 11 sites", "In2Ga2": "1.23 at 8 sites", "In3Zn": "1.23 at 5 sites", "In2GaZn": "1.29 at 10 sites", "InGa2": "1.40 at 8 sites", "In3": "1.43 at 3 sites", "In4": "1.52 at 8 sites", "In2Zn2": "1.53 at 3 sites", "In2Zn": "1.55 at 3 sites", "InGaZn": "1.56 at 11 sites", "Ga2Zn": "2.06 at 5 sites"}}}, "cell's_gap_eV": {"r²SCAN": 1.29, "HSE06": 2.39, "DD-PBE0": 3.25, "HISS": 3.32, "HSE06, relaxed": 2.43}, "lowest_at_charge_+2": [{"site": "O 91 (In2Ga)", "its_metals_in_the_perfect_film_(and_how_many_O_each_has)": "Ga at 1.85 Å (5 O), In at 2.11 Å (6 O), In at 2.20 Å (6 O)", "film's_change": {"furthest_move": "In by 0.64 Å", "move_over_0.5_Å": "1 In", "bonds_broken": "1 In–O", "bonds_made": "2 In–O"}, "atoms_within_3.5_Å_xyz": "Ga -1.48 -1.38 0.97; In -0.85 -0.12 -2.13; O -1.32 -1.69 -0.84; O 0.55 1.45 -1.80; O -0.28 -0.78 2.35; In 0.18 2.70 -0.10; O -2.13 1.29 -1.21; O -2.72 -0.02 1.36; O 2.02 0.67 2.21; O -0.32 2.69 1.90; In -1.14 1.09 2.96; O 2.34 2.46 0.12; O 3.47 0.08 -0.44", "formation_energy_eV": {"r²SCAN": 2.09, "HSE06": 2.23, "DD-PBE0": 2.99, "HISS": 3.21, "HSE06, relaxed": 2.3}}, {"site": "O 81 (InGa2)", "its_metals_in_the_perfect_film_(and_how_many_O_each_has)": "Ga at 1.87 Å (4 O), Ga at 1.90 Å (5 O), In at 2.21 Å (5 O)", "film's_change": {"furthest_move": "O by 0.88 Å", "move_over_0.5_Å": "6 O, 1 In, 1 Ga and 1 Zn", "bonds_broken": "3 In–O, 2 Ga–O and 2 Zn–O", "bonds_made": "1 In–O and 1 Ga–O"}, "atoms_within_3.5_Å_xyz": "Ga 0.86 0.59 1.77; O 1.83 0.96 0.28; O -0.07 -0.97 -1.98; O -0.88 1.19 1.80; Ga -0.06 -2.38 -0.88; In -1.74 1.94 -0.03; O -2.66 0.18 -0.44; O -0.45 2.49 -1.58; O 1.03 -0.95 2.72; O 0.70 -2.99 0.61; In 1.62 2.37 -1.29; O -1.89 -2.54 -0.51; In -2.21 -0.60 -2.30", "formation_energy_eV": {"r²SCAN": 2.09, "HSE06": 2.13, "DD-PBE0": 2.87, "HISS": 2.95, "HSE06, relaxed": 2.17}}, {"site": "O 91 (In2Ga)", "its_metals_in_the_perfect_film_(and_how_many_O_each_has)": "Ga at 1.85 Å (5 O), In at 2.11 Å (6 O), In at 2.20 Å (6 O)", "film's_change": {"furthest_move": "In by 0.88 Å", "move_over_0.5_Å": "2 In and 2 O", "bonds_broken": "3 In–O and 1 Ga–O", "bonds_made": "3 In–O"}, "atoms_within_3.5_Å_xyz": "O 0.55 1.38 -1.67; Ga -1.53 -1.36 0.95; In -0.87 -0.12 -2.12; O -1.35 -1.71 -0.86; O -0.29 -0.76 2.32; In 0.17 2.74 -0.09; O -2.19 1.28 -1.26; O 2.00 0.66 2.27; O -2.82 -0.07 1.30; In -0.89 1.16 3.05; O -0.41 2.79 1.88; O 2.33 2.50 0.15; O 3.43 0.09 -0.42; Ga 1.68 -1.29 2.76", "formation_energy_eV": {"r²SCAN": 2.13, "HSE06": 2.25, "DD-PBE0": 3.0, "HISS": 3.16, "HSE06, relaxed": 2.25}, "notes": ["Converging it again in HSE06 moved an atom by 0.5 Å, to the same structure as another site, so the two count once in relaxed HSE06."]}], "lowest_at_charge_0,_from_220_starts": [{"site": "O 121 (InGa2)", "trapped_electrons": {"of_the_highest_filled_level": "Ga with 3 O has 16% (and gains 0.55 e), In with 3 O has 16% (and gains 0.62 e)", "closest_of_those_metals": "Ga–In at 2.63 Å, against 3.19 in the perfect film"}, "film's_change": {"furthest_move": "In by 0.54 Å", "move_over_0.5_Å": "1 In", "bonds_broken": "2 In–O"}, "atoms_within_3.5_Å_xyz": "Ga 1.16 0.76 -0.90; In 0.27 0.76 1.57; Ga -0.41 -2.24 0.68; O 0.15 -1.33 2.19; O 1.19 -2.37 -0.25; O -2.17 -1.50 0.40; O 0.06 1.81 -2.07; O 1.32 -0.44 -2.48; O -2.02 -0.66 -2.24; O -1.78 0.43 2.54; O -2.41 2.00 -0.34; In -3.07 0.41 0.80; O 2.97 1.18 -1.10; Ga 1.51 -2.24 -2.07; O 1.01 3.32 0.24; In -2.14 1.45 -2.33", "formation_energy_eV": {"r²SCAN": 2.73, "HSE06": 2.46, "DD-PBE0": 2.49, "HISS": 2.75, "HSE06, relaxed": 2.41}}, {"site": "O 125 (In2Zn)", "trapped_electrons": {"of_the_highest_filled_level": "In with 4 O has 21% (and gains 0.61 e), In with 4 O has 16% (and gains 0.50 e)", "closest_of_those_metals": "In–In at 2.88 Å, against 3.43 in the perfect film"}, "film's_change": {"furthest_move": "Zn by 0.93 Å", "move_over_0.5_Å": "1 Zn and 1 In", "bonds_broken": "1 In–O", "bonds_made": "1 In–O and 2 Zn–O"}, "atoms_within_3.5_Å_xyz": "In 1.31 1.15 0.36; In 0.36 -0.78 -1.56; Zn -2.10 -1.54 0.90; O -2.76 -0.18 -0.25; O 1.01 -2.60 0.01; O -1.35 1.81 1.65; O -1.32 2.19 -1.23; Ga -2.41 1.60 0.11; O 2.92 -0.47 0.50; O -1.48 -0.45 -2.72; O 1.68 0.18 -2.95; O 2.04 1.04 2.53", "formation_energy_eV": {"r²SCAN": 3.1, "HSE06": 2.84, "DD-PBE0": 2.88, "HISS": 3.19, "HSE06, relaxed": 2.84}}], "level_(+2/0)_from_the_conduction_edge_eV": {"r²SCAN": 0.32, "HSE06": 0.17, "DD-PBE0": -0.19, "HISS": -0.1, "HSE06, relaxed": 0.12}, "methods_agree_on_its_sign": false, "notes": ["The defect was undone at 41 minima of charge +2, and the film gained under 0.05 eV at each.", "At 540 eV, 1 of the search's low minima became the same structure as another, which is counted once."], "run_times": ["rough r²SCAN relaxations of a search, in our DFT code, 127 runs (173 to 174 atoms): 15 to 70 s each on one H200.", "relaxations with a learned potential, and not DFT, 2 runs (173 atoms): 57 to 101 s each on one shared H100.", "anneals by molecular dynamics, and relaxations with a learned potential, and not DFT, 2 runs (173 atoms): 252 to 274 s each on one shared H100.", "r²SCAN single points at the search's sites, with the search for lower states, in our DFT code, 7 runs (173 atoms): 48 to 110 s each on one H200.", "r²SCAN relaxation and single point, in our DFT code, 12 runs (173 to 174 atoms): 12 to 19 s each on one H200.", "single points in HSE06, DD-PBE0, HISS, with the search for lower states, in our DFT code, 18 runs (173 to 174 atoms): 37 to 51 s each on one H200.", "HSE06 relaxation and single point, in our DFT code, 12 runs (173 to 174 atoms): 20 to 29 s each on one H200.", "single points in r²SCAN, HSE06, DD-PBE0, HISS, with the search for lower states, in our DFT code (174 atoms): 172 s on one H200.", "single points in HSE06, with the search for lower states, in our DFT code (174 atoms): 41 s on one H200.", "the whole cell's rough r²SCAN force constants, by finite differences, in our DFT code, 15 runs (173 atoms): 124 to 167 s each on one H200.", "r²SCAN saddle search and single point, in our DFT code, 6 runs (173 atoms): 14 to 21 s each on one H200.", "HSE06 saddle search and single point, in our DFT code, 6 runs (173 atoms): 28 to 37 s each on one H200.", "the molecule O₂ in each method, in our DFT code (2 atoms): 291 s on 8 vCPUs (AMD EPYC)."]}